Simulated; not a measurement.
{"formula": "La2Cu4AgGa3", "space_group": "P-4m2", "property": "optical response and colour of a metal", "method": {"name": "r²SCAN", "program": "dft", "known_error": "In our tests on 21 metals, its reflectance near 633 nm missed the measured one by 4 percentage points in the median, but by 19 to 28 in copper, TiN and AuAl₂, and in an earlier test by 38 in VN."}, "notes": ["The spectrum is that of independent particles, without local fields or spin–orbit coupling. The free electrons' damping isn't calculated, but taken as 0.1 eV. The transitions between bands are smeared by 0.1 eV, and their lifetimes, which would smooth peaks and dips, are left out.", "A reflectance is a flat surface's at normal incidence, and the colour is that of its mirror reflection in daylight. They and ε are means over polarisations. The film is free-standing and has that mean ε, and the sunlight is AM1.5G. The sphere is far smaller than the wavelength, and a value for a range is a mean over photon energy.", "r²SCAN puts the filled d bands of Cu too high, so any transitions from them begin too low, in a true metal by some tenths of an eV. r²SCAN misplaces the f levels of La, so the transitions from or to them are unreliable.", "The lowest plasmon is taken as the first energy at which ε₁ rises through zero with an ε₂ under 2, or under 5 if that zero is sharp. The strongest peak of energy loss can lie far higher. Over 8 eV ε₁ often grazes zero, so the plasmon can be many eV wide, and another zero could have counted. Its energy hasn't been tested against measurement."], "values": {"unscreened_plasma_energy_of_free_electrons_eV": 4.09, "least_unscreened_plasma_energy_over_polarisations_eV": 3.32, "polarisation_of_plasmon_and_onset": "across c", "lowest_plasmon_eV": 12.65, "interband_onset_eV": null, "reflectance_percent": {"450 nm": 49, "550 nm": 55, "633 nm": 63, "650 nm": 63}, "permittivity_at_633_nm": {"ε1": -8.0, "ε2": 15}, "interband_ε2": {"0.5 eV": 104, "0.75 eV": 52, "1 eV": 35, "1.25 eV": 26, "1.5 eV": 19, "2 eV": 13, "3 eV": 8.0, "5 eV": 7.0}, "plasmonic_quality_−ε1/ε2_at_633_nm": 0.55, "colour_CIELAB": {"L*": 80, "a*": 4, "b*": 7, "C*": 9}, "sunlight_absorbed_by_an_opaque_piece_percent": 35, "daylight_through_a_10_nm_film_percent": 35, "width_of_hyperbolic_range_eV": 0.0, "absorption_of_a_small_sphere_in_water_um2_per_um3": {"400 to 700 nm": 25, "700 to 1350 nm": 5.1}, "mean_interband_ε2_from_800_to_2500_nm": 41}, "structure": {"cell": {"a": 4.345, "c": 9.896}, "sites": [["La", "2g", 0, 0.5, 0.2434], ["Cu", "1a", 0, 0, 0], ["Cu", "1b", 0.5, 0.5, 0], ["Cu", "2g", 0, 0.5, 0.6344], ["Ag", "1c", 0.5, 0.5, 0.5], ["Ga", "1d", 0, 0, 0.5], ["Ga", "2g", 0, 0.5, 0.8793]], "relaxed_in": "r²SCAN", "starting_structure": "a calculated one from the Alexandria database"}, "ground_state": {"method": "r²SCAN", "program": "dft", "energy_above_hull_meV_per_atom": 46, "magnetic_order": "none"}, "notes_on_the_results": {"notes": ["The free electrons' plasma energy is 4.09 eV (4.4 across c and 3.3 along c). The plasmon is given for light polarised across c, where the crystal conducts best. That polarisation's ε₁ first rises through zero at 3.30 eV, but with an ε₂ of 6.3 that is too damped to count as a plasmon. The lowest zero that is sharp, or has little loss, is the plasmon at 12.65 eV.", "Up to 8 eV, the mean ε₂ of the transitions between bands has a local peak of 9.8 at 4.1 eV. For light polarised across c, the ε₂ of the transitions between bands is already over 1 at 0.3 eV, the lowest energy that is looked at, so no onset is given. A clear window, in which it stays under 1 just above the plasmon, is looked for only where the plasmon lies under 5 eV.", "At 633 nm, depending on the polarisation, it reflects 61% across c and 67% along c, a contrast of 6 points.", "Between 0.5 and 5 eV, a small sphere of it in water absorbs with its most prominent peak at 3.16 eV, where its cross-section for each volume is 45 μm² per μm³ and ε is −1.6 + 6.3i for the polarisation that absorbs most. By 5 eV that cross-section has risen further, to 71. The sphere's plasmon needs ε₁ near −3.5 and a small ε₂.", "From 3.30 eV to 3.48 eV, ε₁ is negative for one polarisation and positive for another, and that is the widest of several such stretches. But to count as hyperbolic it has to be larger in size than ε₂ in both, and no such range is 0.05 eV wide. Within that stretch it comes nearest at 3.37 eV, where ε is 0.65 + 6.6i across c and −0.78 + 7.9i along c."]}, "run_times": {"this_property": ["r²SCAN single point with independent-particle optics (10 atoms, 294 k-points, 147-point k-mesh for the optics, 160 bands, k·p interpolation between the k-points): 1.8 min on 4 vCPUs (AMD EPYC)."]}}